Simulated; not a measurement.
{"material": "amorphous Ta₅₀Ti₃₀Nb₂₀ oxide", "nominal_atomic_percent": {"Nb": 5.97, "O": 70.15, "Ta": 14.93, "Ti": 8.96}, "how_its_cells_were_made": "The learned potential PET-MAD-S 1.6 cooled 6 melts of about 100 atoms (starting temperature 3700 to 4300 K) at 82 to 95 K/ps, with its pressure corrected to DFT's, to 45% of their starting temperature, and then to 300 K in a few ps. VASP, in r²SCAN+rVV10 without spin, then relaxed each glass's atoms and volume at 0 K. Springs kept the hot anions from pairing. So fast a quench leaves more disorder than a real glass has, and the composition may really crystallise or unmix.", "cell": "Number 5 of 6. One cell's values scatter about the glass's.", "atoms_in_the_cell": {"Nb": 6, "O": 68, "Ta": 14, "Ti": 9}, "structure": {"method": "A learned potential's quench, last relaxed in r²SCAN+rVV10 by our DFT code.", "cubic_cell_side_angstrom": 10.866, "positions_angstrom": {"Nb": [[8.26, 1.78, 9.72], [3.2, 10.43, 10.2], [1.84, 3.78, 7.74], [8.86, 9.03, 0.18], [9.37, 5.58, 7.38], [4.36, 1.06, 4.59]], "O": [[0.54, 2.16, 1.36], [4.82, 9.12, 10.83], [10.32, 6.31, 3.35], [5.12, 7.6, 8.62], [8.1, 4.29, 7.3], [8.09, 2.33, 5.53], [5.46, 1.88, 3.28], [6.67, 1.93, 8.51], [3.75, 10.54, 3.56], [2.86, 2.31, 2.24], [3.24, 7.97, 2.23], [2.11, 1.05, 10.17], [2.19, 4.69, 1.13], [1.35, 3.6, 9.61], [5.71, 9.1, 2.78], [1.29, 7.13, 8.28], [9.45, 6.03, 5.59], [0.9, 0.24, 2.92], [9.19, 1.18, 2.99], [0.52, 3.67, 3.45], [7.47, 10.73, 10.19], [6.54, 8.27, 5.49], [8.98, 7.29, 0.62], [6.93, 9.74, 7.72], [9.4, 0.93, 0.14], [3.78, 7.12, 6.64], [2.76, 4.45, 5.98], [4.83, 4.41, 1.93], [10.73, 1.34, 5.19], [0.85, 10.29, 7.45], [7.61, 4.95, 1.56], [6.94, 4.27, 4.18], [3.12, 5.2, 8.45], [0.73, 8.59, 3.77], [7.37, 7.02, 3.32], [5.44, 2.63, 6.0], [4.67, 0.27, 6.28], [3.62, 2.65, 8.06], [4.56, 6.08, 3.81], [4.68, 0.11, 8.99], [1.38, 6.81, 5.5], [3.92, 2.89, 10.82], [6.78, 5.73, 10.11], [7.76, 7.23, 7.39], [7.44, 10.47, 4.69], [9.97, 9.14, 9.49], [8.59, 3.59, 10.03], [9.05, 8.56, 4.65], [5.45, 6.76, 1.5], [1.0, 7.02, 1.33], [2.45, 9.93, 1.05], [9.2, 10.66, 6.45], [4.53, 0.48, 1.0], [2.5, 9.04, 9.21], [10.06, 8.15, 6.9], [8.22, 9.61, 1.95], [0.21, 4.67, 7.37], [10.62, 9.59, 1.15], [10.23, 4.79, 0.9], [2.72, 1.9, 4.84], [5.92, 5.42, 6.35], [2.25, 5.74, 3.31], [9.46, 6.1, 9.23], [3.68, 6.61, 10.59], [1.24, 2.12, 7.26], [9.51, 1.53, 8.37], [7.12, 8.35, 10.23], [6.67, 2.24, 0.51]], "Ta": [[6.42, 5.48, 2.87], [5.02, 1.61, 7.65], [8.67, 5.32, 10.79], [2.06, 2.82, 0.27], [1.26, 8.69, 2.03], [8.2, 8.99, 6.44], [1.41, 1.97, 3.42], [3.12, 6.99, 8.6], [0.49, 5.22, 2.32], [5.11, 2.34, 1.38], [3.54, 5.99, 1.85], [7.42, 8.93, 3.5], [3.05, 6.04, 5.17], [5.64, 7.11, 10.5]], "Ti": [[6.91, 3.73, 5.89], [4.27, 9.68, 1.94], [0.36, 8.75, 8.23], [5.96, 7.08, 6.81], [6.21, 9.83, 9.37], [10.74, 0.9, 7.03], [8.87, 0.95, 4.81], [10.57, 7.36, 4.88], [10.28, 0.64, 1.69]]}}, "density": {"method": "The volume that VASP's r²SCAN+rVV10 gave after the learned potential's quench.", "known_error": "It was 4% from the measured density (root mean square) in 45 oxide glasses and dense films.", "g_per_cm3": 5.97}, "thermal_conductivity": {"method": "Calculated by the harmonic theory of Allen and Feldman, in r²SCAN+rVV10 without spin, by our plane-wave PAW DFT code. That relaxed the cell's atoms again at its volume, to 0.003 eV/Å, and found its force constants by perturbation theory, at 500 eV and Γ. They were interpolated to 4×4×4 wavevectors, with the long-ranged forces of the Born charges. A mode's diffusivity sums its couplings to the others by the heat flux, and we gave that sum's delta function a Gaussian's standard deviation of 1.1 meV, which is four spacings of the lower half of the modes. The modes have Bose–Einstein statistics, and the structure is frozen at every temperature. Anharmonicity, the long free paths of sound waves, any electrons' heat and a film's interfaces are left out.", "known_error": "It usually reads low, and it failed its check on films. For about 55 bulk oxide glasses at room temperature, it gave a median 0.8 of the measured value, and 0.65 to 1.1 for eight in ten. About a quarter of those were measured as diffusivities, which we multiplied by our own heat capacities. For 19 oxide and nitride films the median was 0.8 too, but that range was 0.5 to 1.6, and it predicted the changes between one laboratory's films no better than assuming none. In–Zn and In–Ga–Zn oxides read 0.45 to 0.75, and no oxide of Hf or Zr could be checked. Other temperatures are nearly unchecked, and the cold values can be much lower still, as Si₃N₄'s was at 100 K.", "cautions": ["Some of these results are doubtful; see the notes after them."], "at_300_k_w_per_m_k": 0.814, "along_x_y_and_z_at_300_k_w_per_m_k": [0.783, 0.804, 0.854], "by_temperature_w_per_m_k": {"100 K": 0.422, "150 K": 0.574, "200 K": 0.681, "250 K": 0.758, "300 K": 0.814, "400 K": 0.887, "500 K": 0.93, "600 K": 0.956}, "notes_on_the_results": {"cautions": ["In this cell, some interpolated modes away from Γ are imaginary, and are left out."]}}, "dielectric_response": {"method": "Perturbation theory in r²SCAN+rVV10 by our DFT code, on a shifted 2×2×2 mesh, with the ions' part from the harmonic modes at Γ. One soft mode can dominate that part in a cell.", "known_error": "These weren't themselves checked against measurements. In 356 oxide cells both constants were a median 2% above those of a method in VASP, whose static constant erred by about 25% against measured oxides. That one was 1.6 to 1.8 times too high for five of nine films with much La or Zr, and only 0.4 to 0.6 of the four highest measured constants, those of Nb₂O₅, SrTa₂O₆, LaLuO₃ and a bismuth borate.", "electronic_dielectric_constant": 4.75, "static_dielectric_constant": 27.9, "mean_born_charges_e": {"Nb": 6.7, "O": -2.61, "Ta": 6.35, "Ti": 5.38}}, "run_times": ["r²SCAN+rVV10 relaxation, perturbation theory with a field and Allen–Feldman sums in our DFT code (97 atoms): 538 s on 16 vCPUs (AMD EPYC)."]}